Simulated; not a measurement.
{"material": "amorphous Sc₀.₉La₀.₁O₁.₅ on GaN", "family": "amorphous insulators on GaN and silicon carbide", "design": {"channel": "GaN", "host": "Sc", "guest": "La", "share": 0.1, "nitrogen": 0}, "what": "one periodic stack of amorphous Sc₀.₉La₀.₁O₁.₅ and GaN(0001), with two interfaces", "formula": "Ga120La4Sc40H18N120O75", "method": "Quenched from the melt with the learned potential PET-MAD, and partly relaxed in r²SCAN with the channel's inner planes held. The barriers use this stack's line-up, HSE06 edges for the channel, and dielectric-dependent PBE0 edges for the vibrating glass. The channel is two mirrored halves, whose backs are capped with hydrogen and face each other across a gap.", "check_against_measurements": {"summary": "Barriers for holes were compared with 18 photoemission values from three groups, mostly of simple oxides on GaN. A change of insulator within one group's values was 0.63 eV off, against 1.03 eV for predicting no change, but among the metal oxides alone it was hardly better than predicting no change. Barriers for electrons failed the same check (1.6 eV off, no better than no change), and oxynitrides, the interface's own dipole and the other properties are unchecked.", "properties": {"barrier for holes": {"bar": "missed, with an error in a change of 0.63 eV, where 0.5 was allowed and predicting no change gives 1.03", "least_change_taken_as_resolved": "0.65 eV"}}, "failed": {"barrier for electrons": "an error in a change of 1.63 eV, against a bar of 0.50 and 1.60 for predicting no change"}}, "known_limit": "Against 12 measured cases on GaN and SiC, ten of this method's conduction edges were within about 0.8 eV, as often high as low. MgO's was about 3 eV too low, and that of an oxide of Al and Ti 1.5 eV too high. So a change in the barrier for electrons between insulators was no better than predicting none.", "caveats": ["By our own rule, a cell is partly crystallised if its cations' strongest Bragg peak is over half a perfect crystal's. Glassy ones have 0.15 to 0.4 of it, and some lie between.", "The hybrid's gaps of these glasses can miss those of real films by about 2 eV either way. Silica's is 9.9 eV against a measured 8.9 (Afanas'ev and Stesmans, 2000), and MgO's barriers on GaN are 2.3 eV for holes and 0.1 for electrons, against a measured 1.2 and 2.8 (Supardan and colleagues, 2019)."], "quench_ps": 13.8, "partly_crystallised": false, "strongest_bragg_peak_of_the_cations": 0.222, "barriers_ev": {"electrons": 1.525, "holes": 1.201}, "r2scan_gap_at_one_k_point_ev": 2.401, "largest_force_left_ev_angstrom": 0.05, "structure_from_learned_potential": {"lattice_angstrom": [[9.567, 5.524, 0.0], [-9.567, 5.524, 0.0], [0.0, 0.0, 44.479]], "sites_fractional": [["Ga", 0.0023, 0.5002, 0.6279], ["Ga", 0.1738, 0.833, 0.6322], ["Ga", 0.0049, 0.9945, 0.6307], ["Ga", 0.171, 0.3338, 0.629], ["Ga", 0.3454, 0.6708, 0.6295], ["Ga", 0.3368, 0.1681, 0.631], ["Ga", 0.5066, 0.4994, 0.6316], ["Ga", 0.673, 0.8319, 0.6325], ["Ga", 0.5092, 1.0, 0.6324], ["Ga", 0.6725, 0.3315, 0.6319], ["Ga", 0.838, 0.6636, 0.6315], ["Ga", 0.838, 0.1643, 0.6273], ["N", 0.1749, 0.6683, 0.6164], ["N", 0.3411, 0.0011, 0.6179], ["N", 0.1685, 0.1645, 0.616], ["N", 0.3398, 0.4999, 0.6164], ["N", 0.5105, 0.8376, 0.6162], ["N", 0.5062, 0.3331, 0.617], ["N", 0.672, 0.6655, 0.6171], ["N", 0.8382, 0.9949, 0.616], ["N", 0.6703, 0.1656, 0.616], ["N", 0.8336, 0.4983, 0.6155], ["N", 0.0049, 0.8292, 0.6168], ["N", 0.0048, 0.3338, 0.6151], ["Ga", 0.1682, 0.6678, 0.5724], ["Ga", 0.3346, 0.0001, 0.5733], ["Ga", 0.1667, 0.1659, 0.5723], ["Ga", 0.3347, 0.5002, 0.5723], ["Ga", 0.5021, 0.8348, 0.5725], ["Ga", 0.5011, 0.3335, 0.5729], ["Ga", 0.6674, 0.6667, 0.573], ["Ga", 0.8335, 0.998, 0.5723], ["Ga", 0.6661, 0.1665, 0.5723], ["Ga", 0.8324, 0.4998, 0.5721], ["Ga", 0.0006, 0.8324, 0.5728], ["Ga", 0.0007, 0.3335, 0.5715], ["N", 0.0, 0.5, 0.558], ["N", 0.1667, 0.8333, 0.558], ["N", 0.0, 0.0, 0.558], ["N", 0.1667, 0.3333, 0.558], ["N", 0.3333, 0.6667, 0.558], ["N", 0.3333, 0.1667, 0.558], ["N", 0.5, 0.5, 0.558], ["N", 0.6667, 0.8333, 0.558], ["N", 0.5, 0.0, 0.558], ["N", 0.6667, 0.3333, 0.558], ["N", 0.8333, 0.6667, 0.558], ["N", 0.8333, 0.1667, 0.558], ["Ga", 0.0, 0.5, 0.514], ["Ga", 0.1667, 0.8333, 0.514], ["Ga", 0.0, 0.0, 0.514], ["Ga", 0.1667, 0.3333, 0.514], ["Ga", 0.3333, 0.6667, 0.514], ["Ga", 0.3333, 0.1667, 0.514], ["Ga", 0.5, 0.5, 0.514], ["Ga", 0.6667, 0.8333, 0.514], ["Ga", 0.5, 0.0, 0.514], ["Ga", 0.6667, 0.3333, 0.514], ["Ga", 0.8333, 0.6667, 0.514], ["Ga", 0.8333, 0.1667, 0.514], ["N", 0.1667, 0.6667, 0.4996], ["N", 0.3333, 1.0, 0.4996], ["N", 0.1667, 0.1667, 0.4996], ["N", 0.3333, 0.5, 0.4996], ["N", 0.5, 0.8333, 0.4996], ["N", 0.5, 0.3333, 0.4996], ["N", 0.6667, 0.6667, 0.4996], ["N", 0.8333, 1.0, 0.4996], ["N", 0.6667, 0.1667, 0.4996], ["N", 0.8333, 0.5, 0.4996], ["N", 0.0, 0.8333, 0.4996], ["N", 1.0, 0.3333, 0.4996], ["Ga", 0.1667, 0.6667, 0.4556], ["Ga", 0.3333, 1.0, 0.4556], ["Ga", 0.1667, 0.1667, 0.4556], ["Ga", 0.3333, 0.5, 0.4556], ["Ga", 0.5, 0.8333, 0.4556], ["Ga", 0.5, 0.3333, 0.4556], ["Ga", 0.6667, 0.6667, 0.4556], ["Ga", 0.8333, 1.0, 0.4556], ["Ga", 0.6667, 0.1667, 0.4556], ["Ga", 0.8333, 0.5, 0.4556], ["Ga", 0.0, 0.8333, 0.4556], ["Ga", 1.0, 0.3333, 0.4556], ["N", 0.0, 0.5, 0.4412], ["N", 0.1667, 0.8333, 0.4412], ["N", 0.0, 0.0, 0.4412], ["N", 0.1667, 0.3333, 0.4412], ["N", 0.3333, 0.6667, 0.4412], ["N", 0.3333, 0.1667, 0.4412], ["N", 0.5, 0.5, 0.4412], ["N", 0.6667, 0.8333, 0.4412], ["N", 0.5, 0.0, 0.4412], ["N", 0.6667, 0.3333, 0.4412], ["N", 0.8333, 0.6667, 0.4412], ["N", 0.8333, 0.1667, 0.4412], ["Ga", 0.0, 0.5, 0.3972], ["Ga", 0.1667, 0.8333, 0.3972], ["Ga", 0.0, 0.0, 0.3972], ["Ga", 0.1667, 0.3333, 0.3972], ["Ga", 0.3333, 0.6667, 0.3972], ["Ga", 0.3333, 0.1667, 0.3972], ["Ga", 0.5, 0.5, 0.3972], ["Ga", 0.6667, 0.8333, 0.3972], ["Ga", 0.5, 0.0, 0.3972], ["Ga", 0.6667, 0.3333, 0.3972], ["Ga", 0.8333, 0.6667, 0.3972], ["Ga", 0.8333, 0.1667, 0.3972], ["N", 0.1667, 0.6667, 0.3828], ["N", 0.3333, 1.0, 0.3828], ["N", 0.1667, 0.1667, 0.3828], ["N", 0.3333, 0.5, 0.3828], ["N", 0.5, 0.8333, 0.3828], ["N", 0.5, 0.3333, 0.3828], ["N", 0.6667, 0.6667, 0.3828], ["N", 0.8333, 1.0, 0.3828], ["N", 0.6667, 0.1667, 0.3828], ["N", 0.8333, 0.5, 0.3828], ["N", 0.0, 0.8333, 0.3828], ["N", 1.0, 0.3333, 0.3828], ["H", 0.3333, 1.0, 0.3599], ["H", 0.1667, 0.1667, 0.3599], ["H", 0.3333, 0.5, 0.3599], ["H", 0.5, 0.8333, 0.3599], ["H", 0.6667, 0.6667, 0.3599], ["H", 0.6667, 0.1667, 0.3599], ["H", 0.8333, 0.5, 0.3599], ["H", 0.0, 0.8333, 0.3599], ["H", 1.0, 0.3333, 0.3599], ["Ga", 0.9982, 0.5017, 0.001], ["Ga", 0.1659, 0.8369, 0.9999], ["Ga", 0.9988, 0.0007, 0.9997], ["Ga", 0.1651, 0.3343, 0.0005], ["Ga", 0.3341, 0.6709, 0.0017], ["Ga", 0.3331, 0.1698, 1.0], ["Ga", 0.5013, 0.5048, 0.0005], ["Ga", 0.6655, 0.8373, 0.9996], ["Ga", 0.4985, 0.0033, 1.0], ["Ga", 0.6644, 0.3346, 0.9997], ["Ga", 0.8333, 0.6703, 0.0005], ["Ga", 0.8329, 0.1697, 0.9999], ["N", 0.1654, 0.67, 0.0146], ["N", 0.3329, 0.0028, 0.0145], ["N", 0.1657, 0.1678, 0.0141], ["N", 0.3329, 0.5018, 0.0144], ["N", 0.5001, 0.838, 0.0147], ["N", 0.4998, 0.3366, 0.0145], ["N", 0.6675, 0.6714, 0.0146], ["N", 0.8325, 0.0024, 0.014], ["N", 0.6657, 0.1688, 0.0141], ["N", 0.8309, 0.5017, 0.0142], ["N", 0.9993, 0.8355, 0.0147], ["N", 0.9986, 0.3352, 0.015], ["Ga", 0.1664, 0.6673, 0.0585], ["Ga", 0.3335, 0.0004, 0.0583], ["Ga", 0.1667, 0.1666, 0.0582], ["Ga", 0.3334, 0.5, 0.0584], ["Ga", 0.5006, 0.8343, 0.0585], ["Ga", 0.5001, 0.3336, 0.0583], ["Ga", 0.667, 0.6675, 0.0584], ["Ga", 0.8333, 0.0002, 0.058], ["Ga", 0.6666, 0.1669, 0.0582], ["Ga", 0.8328, 0.5001, 0.0583], ["Ga", 0.0, 0.8337, 0.0584], ["Ga", 0.9997, 0.3333, 0.0586], ["N", 0.0, 0.5, 0.0728], ["N", 0.1667, 0.8333, 0.0728], ["N", 0.0, 0.0, 0.0728], ["N", 0.1667, 0.3333, 0.0728], ["N", 0.3333, 0.6667, 0.0728], ["N", 0.3333, 0.1667, 0.0728], ["N", 0.5, 0.5, 0.0728], ["N", 0.6667, 0.8333, 0.0728], ["N", 0.5, 0.0, 0.0728], ["N", 0.6667, 0.3333, 0.0728], ["N", 0.8333, 0.6667, 0.0728], ["N", 0.8333, 0.1667, 0.0728], ["Ga", 0.0, 0.5, 0.1168], ["Ga", 0.1667, 0.8333, 0.1168], ["Ga", 0.0, 0.0, 0.1168], ["Ga", 0.1667, 0.3333, 0.1168], ["Ga", 0.3333, 0.6667, 0.1168], ["Ga", 0.3333, 0.1667, 0.1168], ["Ga", 0.5, 0.5, 0.1168], ["Ga", 0.6667, 0.8333, 0.1168], ["Ga", 0.5, 0.0, 0.1168], ["Ga", 0.6667, 0.3333, 0.1168], ["Ga", 0.8333, 0.6667, 0.1168], ["Ga", 0.8333, 0.1667, 0.1168], ["N", 0.1667, 0.6667, 0.1312], ["N", 0.3333, 1.0, 0.1312], ["N", 0.1667, 0.1667, 0.1312], ["N", 0.3333, 0.5, 0.1312], ["N", 0.5, 0.8333, 0.1312], ["N", 0.5, 0.3333, 0.1312], ["N", 0.6667, 0.6667, 0.1312], ["N", 0.8333, 1.0, 0.1312], ["N", 0.6667, 0.1667, 0.1312], ["N", 0.8333, 0.5, 0.1312], ["N", 0.0, 0.8333, 0.1312], ["N", 1.0, 0.3333, 0.1312], ["Ga", 0.1667, 0.6667, 0.1752], ["Ga", 0.3333, 1.0, 0.1752], ["Ga", 0.1667, 0.1667, 0.1752], ["Ga", 0.3333, 0.5, 0.1752], ["Ga", 0.5, 0.8333, 0.1752], ["Ga", 0.5, 0.3333, 0.1752], ["Ga", 0.6667, 0.6667, 0.1752], ["Ga", 0.8333, 1.0, 0.1752], ["Ga", 0.6667, 0.1667, 0.1752], ["Ga", 0.8333, 0.5, 0.1752], ["Ga", 0.0, 0.8333, 0.1752], ["Ga", 1.0, 0.3333, 0.1752], ["N", 0.0, 0.5, 0.1896], ["N", 0.1667, 0.8333, 0.1896], ["N", 0.0, 0.0, 0.1896], ["N", 0.1667, 0.3333, 0.1896], ["N", 0.3333, 0.6667, 0.1896], ["N", 0.3333, 0.1667, 0.1896], ["N", 0.5, 0.5, 0.1896], ["N", 0.6667, 0.8333, 0.1896], ["N", 0.5, 0.0, 0.1896], ["N", 0.6667, 0.3333, 0.1896], ["N", 0.8333, 0.6667, 0.1896], ["N", 0.8333, 0.1667, 0.1896], ["Ga", 0.0, 0.5, 0.2336], ["Ga", 0.1667, 0.8333, 0.2336], ["Ga", 0.0, 0.0, 0.2336], ["Ga", 0.1667, 0.3333, 0.2336], ["Ga", 0.3333, 0.6667, 0.2336], ["Ga", 0.3333, 0.1667, 0.2336], ["Ga", 0.5, 0.5, 0.2336], ["Ga", 0.6667, 0.8333, 0.2336], ["Ga", 0.5, 0.0, 0.2336], ["Ga", 0.6667, 0.3333, 0.2336], ["Ga", 0.8333, 0.6667, 0.2336], ["Ga", 0.8333, 0.1667, 0.2336], ["N", 0.1667, 0.6667, 0.248], ["N", 0.3333, 1.0, 0.248], ["N", 0.1667, 0.1667, 0.248], ["N", 0.3333, 0.5, 0.248], ["N", 0.5, 0.8333, 0.248], ["N", 0.5, 0.3333, 0.248], ["N", 0.6667, 0.6667, 0.248], ["N", 0.8333, 1.0, 0.248], ["N", 0.6667, 0.1667, 0.248], ["N", 0.8333, 0.5, 0.248], ["N", 0.0, 0.8333, 0.248], ["N", 1.0, 0.3333, 0.248], ["H", 0.3333, 1.0, 0.2709], ["H", 0.1667, 0.1667, 0.2709], ["H", 0.3333, 0.5, 0.2709], ["H", 0.5, 0.8333, 0.2709], ["H", 0.6667, 0.6667, 0.2709], ["H", 0.6667, 0.1667, 0.2709], ["H", 0.8333, 0.5, 0.2709], ["H", 0.0, 0.8333, 0.2709], ["H", 1.0, 0.3333, 0.2709], ["O", 0.7634, 0.5016, 0.8474], ["Sc", 0.0159, 0.8265, 0.6985], ["O", 0.6961, 0.322, 0.6732], ["Sc", 0.1548, 0.7004, 0.8783], ["O", 0.3257, 0.7767, 0.8486], ["O", 0.011, 0.1351, 0.7325], ["O", 0.1603, 0.1417, 0.8436], ["O", 0.5961, 0.1932, 0.7324], ["O", 0.2699, 0.8132, 0.7948], ["O", 0.1805, 0.5406, 0.8982], ["O", 0.1673, 0.3299, 0.6713], ["O", 0.4795, 0.1734, 0.9039], ["O", 0.5373, 0.7094, 0.904], ["O", 0.4039, 0.3729, 0.8975], ["Sc", 0.7043, 0.8983, 0.8823], ["O", 0.8316, 0.1704, 0.9581], ["O", 0.5362, 0.065, 0.7897], ["Sc", 0.34, 0.3496, 0.6949], ["O", 0.6639, 0.8089, 0.674], ["La", 0.1285, 0.9071, 0.815], ["O", 0.6402, 0.8207, 0.9583], ["O", 0.998, 0.6889, 0.7845], ["O", 0.5964, 0.9115, 0.8456], ["O", 0.8359, 0.8124, 0.9027], ["O", 0.113, 0.2406, 0.8969], ["Sc", 0.0088, 0.0439, 0.8769], ["Sc", 0.0535, 0.3409, 0.753], ["O", 0.537, 0.6815, 0.7274], ["O", 0.6528, 0.3657, 0.7912], ["Sc", 0.1663, 0.7353, 0.7568], ["O", 0.8439, 0.15, 0.6684], ["O", 0.6978, 0.5047, 0.7293], ["Sc", 0.6219, 0.5096, 0.8158], ["Sc", 0.4659, 0.8846, 0.8098], ["O", 0.0753, 0.5353, 0.8442], ["O", 0.2518, 0.4325, 0.7281], ["Sc", 0.2933, 0.3073, 0.8132], ["O", 0.6835, 0.5145, 0.9083], ["O", 0.7883, 0.334, 0.9049], ["Sc", 0.8469, 0.4843, 0.6984], ["O", 0.0014, 0.6504, 0.7236], ["O", 0.51, 0.4953, 0.6739], ["O", 0.4942, 0.0036, 0.9574], ["O", 0.6258, 0.6505, 0.8491], ["Sc", 0.3994, 0.5745, 0.7597], ["O", 0.845, 0.7972, 0.7272], ["Sc", 0.4632, 0.969, 0.8722], ["Sc", 0.241, 0.616, 0.817], ["La", 0.8608, 0.3816, 0.8209], ["O", 0.1739, 0.5478, 0.7714], ["O", 0.8386, 0.6578, 0.6743], ["La", 0.3623, 0.0372, 0.7051], ["O", 0.9996, 0.5044, 0.9593], ["O", 0.5335, 0.0051, 0.6752], ["O", 0.459, 0.7086, 0.7971], ["O", 0.3288, 0.6728, 0.96], ["O", 0.5208, 0.5117, 0.959], ["O", 0.1341, 0.2626, 0.7853], ["Sc", 0.6684, 0.6556, 0.6984], ["O", 0.1584, 0.94, 0.7352], ["Sc", 0.0019, 0.1546, 0.6883], ["O", 0.9915, 0.9983, 0.958], ["Sc", 0.6701, 0.6787, 0.9348], ["Sc", 0.9922, 0.1588, 0.9363], ["O", 0.981, 0.6641, 0.9074], ["Sc", 0.8463, 0.6602, 0.7583], ["Sc", 0.8388, 0.9511, 0.7492], ["O", 0.6452, 0.2122, 0.8466], ["O", 0.7011, 0.0084, 0.7264], ["O", 0.3325, 0.1856, 0.6719], ["O", 0.8593, 0.9395, 0.8432], ["O", 0.0071, 0.989, 0.673], ["Sc", 0.5196, 0.8285, 0.7008], ["Sc", 0.6462, 0.3413, 0.8776], ["O", 0.6652, 0.3317, 0.9574], ["Sc", 0.6865, 0.8104, 0.8169], ["Sc", 0.4933, 0.3468, 0.9354], ["Sc", 0.9437, 0.1163, 0.8091], ["O", 0.3351, 0.7916, 0.7259], ["O", 0.1768, 0.8461, 0.6737], ["Sc", 0.7172, 0.1737, 0.6964], ["O", 0.3704, 0.6889, 0.6705], ["O", 0.9932, 0.983, 0.7815], ["Sc", 0.3224, 0.0091, 0.9336], ["O", 0.9082, 0.3395, 0.7195], ["O", 0.7416, 0.9725, 0.7867], ["Sc", 0.3131, 0.1795, 0.8763], ["O", 0.289, 0.4689, 0.8418], ["O", 0.3556, 0.0433, 0.8477], ["O", 0.1614, 0.0131, 0.9041], ["O", 0.7318, 0.6865, 0.7908], ["Sc", 0.6812, 0.1656, 0.9321], ["O", 0.4646, 0.3354, 0.8414], ["O", 0.037, 0.782, 0.8561], ["Sc", 0.8476, 0.6738, 0.8742], ["Sc", 0.8432, 0.5012, 0.9337], ["Sc", 0.6927, 0.1207, 0.7625], ["Sc", 0.1082, 0.3772, 0.868], ["Sc", 0.4797, 0.8255, 0.9341], ["O", 0.9945, 0.5111, 0.6684], ["Sc", 0.4917, 0.1829, 0.8169], ["O", 0.4526, 0.4476, 0.7828], ["O", 0.8385, 0.6771, 0.9581], ["O", 0.8824, 0.247, 0.7812], ["Sc", 0.0047, 0.8457, 0.9329], ["Sc", 0.4508, 0.5439, 0.8742], ["O", 0.6038, 0.9896, 0.9049], ["La", 0.1795, 0.5738, 0.6982], ["O", 0.313, 0.1494, 0.791], ["O", 0.3591, 0.2423, 0.7302], ["O", 0.954, 0.2446, 0.8413], ["O", 0.351, 0.1793, 0.9586], ["Sc", 0.5484, 0.3369, 0.7516], ["O", 0.3246, 0.8552, 0.9059], ["O", 0.1464, 0.3346, 0.9591], ["Sc", 0.1683, 0.5102, 0.9413], ["O", 0.8641, 0.0578, 0.9016], ["O", 0.1643, 0.8639, 0.9588], ["Sc", 0.1728, 0.1177, 0.7569]]}, "structure_after_r2scan": {"lattice_angstrom": [[9.567, 5.524, 0.0], [-9.567, 5.524, 0.0], [0.0, 0.0, 44.479]], "sites_fractional": [["Ga", 1.0, 0.4997, 0.6283], ["Ga", 0.1709, 0.8324, 0.6323], ["Ga", 0.0023, 0.9941, 0.6308], ["Ga", 0.1683, 0.3323, 0.629], ["Ga", 0.3425, 0.6699, 0.6297], ["Ga", 0.3345, 0.1675, 0.6309], ["Ga", 0.5038, 0.4985, 0.6317], ["Ga", 0.6702, 0.8311, 0.6326], ["Ga", 0.5066, 0.9993, 0.6324], ["Ga", 0.6702, 0.3308, 0.6318], ["Ga", 0.8352, 0.6627, 0.6317], ["Ga", 0.8353, 0.1636, 0.6274], ["N", 0.1724, 0.6677, 0.6165], ["N", 0.3387, 0.0003, 0.6179], ["N", 0.1664, 0.1636, 0.6159], ["N", 0.3374, 0.499, 0.6165], ["N", 0.508, 0.8365, 0.6163], ["N", 0.5042, 0.3327, 0.617], ["N", 0.6695, 0.6648, 0.6172], ["N", 0.8359, 0.9945, 0.6161], ["N", 0.668, 0.165, 0.616], ["N", 0.8319, 0.498, 0.6157], ["N", 0.0024, 0.8286, 0.6169], ["N", 0.0025, 0.3333, 0.6152], ["Ga", 0.1679, 0.6677, 0.5726], ["Ga", 0.3343, 1.0, 0.5734], ["Ga", 0.1664, 0.1658, 0.5723], ["Ga", 0.3344, 0.5001, 0.5725], ["Ga", 0.5019, 0.8347, 0.5727], ["Ga", 0.5009, 0.3336, 0.573], ["Ga", 0.6671, 0.6666, 0.5731], ["Ga", 0.8333, 0.998, 0.5724], ["Ga", 0.6658, 0.1665, 0.5724], ["Ga", 0.8322, 0.4998, 0.5723], ["Ga", 0.0002, 0.8324, 0.5729], ["Ga", 0.0006, 0.3336, 0.5717], ["N", 0.0, 0.5, 0.558], ["N", 0.1667, 0.8333, 0.558], ["N", 0.0, 0.0, 0.558], ["N", 0.1667, 0.3333, 0.558], ["N", 0.3333, 0.6667, 0.558], ["N", 0.3333, 0.1667, 0.558], ["N", 0.5, 0.5, 0.558], ["N", 0.6667, 0.8333, 0.558], ["N", 0.5, 0.0, 0.558], ["N", 0.6667, 0.3333, 0.558], ["N", 0.8333, 0.6667, 0.558], ["N", 0.8333, 0.1667, 0.558], ["Ga", 0.0, 0.5, 0.514], ["Ga", 0.1667, 0.8333, 0.514], ["Ga", 0.0, 0.0, 0.514], ["Ga", 0.1667, 0.3333, 0.514], ["Ga", 0.3333, 0.6667, 0.514], ["Ga", 0.3333, 0.1667, 0.514], ["Ga", 0.5, 0.5, 0.514], ["Ga", 0.6667, 0.8333, 0.514], ["Ga", 0.5, 0.0, 0.514], ["Ga", 0.6667, 0.3333, 0.514], ["Ga", 0.8333, 0.6667, 0.514], ["Ga", 0.8333, 0.1667, 0.514], ["N", 0.1667, 0.6667, 0.4996], ["N", 0.3333, 1.0, 0.4996], ["N", 0.1667, 0.1667, 0.4996], ["N", 0.3333, 0.5, 0.4996], ["N", 0.5, 0.8333, 0.4996], ["N", 0.5, 0.3333, 0.4996], ["N", 0.6667, 0.6667, 0.4996], ["N", 0.8333, 1.0, 0.4996], ["N", 0.6667, 0.1667, 0.4996], ["N", 0.8333, 0.5, 0.4996], ["N", 0.0, 0.8333, 0.4996], ["N", 1.0, 0.3333, 0.4996], ["Ga", 0.1667, 0.6667, 0.4556], ["Ga", 0.3333, 1.0, 0.4556], ["Ga", 0.1667, 0.1667, 0.4556], ["Ga", 0.3333, 0.5, 0.4556], ["Ga", 0.5, 0.8333, 0.4556], ["Ga", 0.5, 0.3333, 0.4556], ["Ga", 0.6667, 0.6667, 0.4556], ["Ga", 0.8333, 1.0, 0.4556], ["Ga", 0.6667, 0.1667, 0.4556], ["Ga", 0.8333, 0.5, 0.4556], ["Ga", 0.0, 0.8333, 0.4556], ["Ga", 1.0, 0.3333, 0.4556], ["N", 0.0, 0.5, 0.4412], ["N", 0.1667, 0.8333, 0.4412], ["N", 0.0, 0.0, 0.4412], ["N", 0.1667, 0.3333, 0.4412], ["N", 0.3333, 0.6667, 0.4412], ["N", 0.3333, 0.1667, 0.4412], ["N", 0.5, 0.5, 0.4412], ["N", 0.6667, 0.8333, 0.4412], ["N", 0.5, 0.0, 0.4412], ["N", 0.6667, 0.3333, 0.4412], ["N", 0.8333, 0.6667, 0.4412], ["N", 0.8333, 0.1667, 0.4412], ["Ga", 0.0, 0.5, 0.3972], ["Ga", 0.1667, 0.8333, 0.3972], ["Ga", 0.0, 0.0, 0.3972], ["Ga", 0.1667, 0.3333, 0.3972], ["Ga", 0.3333, 0.6667, 0.3972], ["Ga", 0.3333, 0.1667, 0.3972], ["Ga", 0.5, 0.5, 0.3972], ["Ga", 0.6667, 0.8333, 0.3972], ["Ga", 0.5, 0.0, 0.3972], ["Ga", 0.6667, 0.3333, 0.3972], ["Ga", 0.8333, 0.6667, 0.3972], ["Ga", 0.8333, 0.1667, 0.3972], ["N", 0.1667, 0.6667, 0.3828], ["N", 0.3333, 1.0, 0.3828], ["N", 0.1667, 0.1667, 0.3828], ["N", 0.3333, 0.5, 0.3828], ["N", 0.5, 0.8333, 0.3828], ["N", 0.5, 0.3333, 0.3828], ["N", 0.6667, 0.6667, 0.3828], ["N", 0.8333, 1.0, 0.3828], ["N", 0.6667, 0.1667, 0.3828], ["N", 0.8333, 0.5, 0.3828], ["N", 0.0, 0.8333, 0.3828], ["N", 1.0, 0.3333, 0.3828], ["H", 0.3333, 1.0, 0.3599], ["H", 0.1667, 0.1667, 0.3599], ["H", 0.3333, 0.5, 0.3599], ["H", 0.5, 0.8333, 0.3599], ["H", 0.6667, 0.6667, 0.3599], ["H", 0.6667, 0.1667, 0.3599], ["H", 0.8333, 0.5, 0.3599], ["H", 0.0, 0.8333, 0.3599], ["H", 1.0, 0.3333, 0.3599], ["Ga", 0.9958, 0.5007, 0.0012], ["Ga", 0.1638, 0.8357, 0.9998], ["Ga", 0.9966, 0.9996, 0.9995], ["Ga", 0.163, 0.3333, 0.0003], ["Ga", 0.332, 0.6698, 0.0014], ["Ga", 0.3309, 0.1684, 0.0001], ["Ga", 0.4995, 0.5039, 0.0006], ["Ga", 0.6633, 0.8362, 0.9992], ["Ga", 0.4964, 0.002, 0.9997], ["Ga", 0.6622, 0.3332, 0.9997], ["Ga", 0.8311, 0.6695, 0.0004], ["Ga", 0.8317, 0.169, 0.9996], ["N", 0.1637, 0.6691, 0.0145], ["N", 0.3311, 0.0016, 0.0144], ["N", 0.1636, 0.167, 0.014], ["N", 0.331, 0.5009, 0.0143], ["N", 0.498, 0.8369, 0.0146], ["N", 0.4979, 0.3355, 0.0146], ["N", 0.6657, 0.6709, 0.0146], ["N", 0.8307, 0.0015, 0.0139], ["N", 0.6642, 0.1676, 0.0139], ["N", 0.8287, 0.5009, 0.0142], ["N", 0.9975, 0.8346, 0.0146], ["N", 0.9969, 0.3344, 0.015], ["Ga", 0.1662, 0.6674, 0.0584], ["Ga", 0.3333, 0.0002, 0.0582], ["Ga", 0.1663, 0.1665, 0.0581], ["Ga", 0.333, 0.4998, 0.0583], ["Ga", 0.5003, 0.8343, 0.0583], ["Ga", 0.4999, 0.3336, 0.0583], ["Ga", 0.6668, 0.6676, 0.0583], ["Ga", 0.8329, 0.0001, 0.0579], ["Ga", 0.6665, 0.1667, 0.058], ["Ga", 0.8324, 0.5001, 0.0582], ["Ga", 0.9998, 0.8337, 0.0583], ["Ga", 0.9994, 0.3331, 0.0585], ["N", 0.0, 0.5, 0.0728], ["N", 0.1667, 0.8333, 0.0728], ["N", 0.0, 0.0, 0.0728], ["N", 0.1667, 0.3333, 0.0728], ["N", 0.3333, 0.6667, 0.0728], ["N", 0.3333, 0.1667, 0.0728], ["N", 0.5, 0.5, 0.0728], ["N", 0.6667, 0.8333, 0.0728], ["N", 0.5, 0.0, 0.0728], ["N", 0.6667, 0.3333, 0.0728], ["N", 0.8333, 0.6667, 0.0728], ["N", 0.8333, 0.1667, 0.0728], ["Ga", 0.0, 0.5, 0.1168], ["Ga", 0.1667, 0.8333, 0.1168], ["Ga", 0.0, 0.0, 0.1168], ["Ga", 0.1667, 0.3333, 0.1168], ["Ga", 0.3333, 0.6667, 0.1168], ["Ga", 0.3333, 0.1667, 0.1168], ["Ga", 0.5, 0.5, 0.1168], ["Ga", 0.6667, 0.8333, 0.1168], ["Ga", 0.5, 0.0, 0.1168], ["Ga", 0.6667, 0.3333, 0.1168], ["Ga", 0.8333, 0.6667, 0.1168], ["Ga", 0.8333, 0.1667, 0.1168], ["N", 0.1667, 0.6667, 0.1312], ["N", 0.3333, 1.0, 0.1312], ["N", 0.1667, 0.1667, 0.1312], ["N", 0.3333, 0.5, 0.1312], ["N", 0.5, 0.8333, 0.1312], ["N", 0.5, 0.3333, 0.1312], ["N", 0.6667, 0.6667, 0.1312], ["N", 0.8333, 1.0, 0.1312], ["N", 0.6667, 0.1667, 0.1312], ["N", 0.8333, 0.5, 0.1312], ["N", 0.0, 0.8333, 0.1312], ["N", 1.0, 0.3333, 0.1312], ["Ga", 0.1667, 0.6667, 0.1752], ["Ga", 0.3333, 1.0, 0.1752], ["Ga", 0.1667, 0.1667, 0.1752], ["Ga", 0.3333, 0.5, 0.1752], ["Ga", 0.5, 0.8333, 0.1752], ["Ga", 0.5, 0.3333, 0.1752], ["Ga", 0.6667, 0.6667, 0.1752], ["Ga", 0.8333, 1.0, 0.1752], ["Ga", 0.6667, 0.1667, 0.1752], ["Ga", 0.8333, 0.5, 0.1752], ["Ga", 0.0, 0.8333, 0.1752], ["Ga", 1.0, 0.3333, 0.1752], ["N", 0.0, 0.5, 0.1896], ["N", 0.1667, 0.8333, 0.1896], ["N", 0.0, 0.0, 0.1896], ["N", 0.1667, 0.3333, 0.1896], ["N", 0.3333, 0.6667, 0.1896], ["N", 0.3333, 0.1667, 0.1896], ["N", 0.5, 0.5, 0.1896], ["N", 0.6667, 0.8333, 0.1896], ["N", 0.5, 0.0, 0.1896], ["N", 0.6667, 0.3333, 0.1896], ["N", 0.8333, 0.6667, 0.1896], ["N", 0.8333, 0.1667, 0.1896], ["Ga", 0.0, 0.5, 0.2336], ["Ga", 0.1667, 0.8333, 0.2336], ["Ga", 0.0, 0.0, 0.2336], ["Ga", 0.1667, 0.3333, 0.2336], ["Ga", 0.3333, 0.6667, 0.2336], ["Ga", 0.3333, 0.1667, 0.2336], ["Ga", 0.5, 0.5, 0.2336], ["Ga", 0.6667, 0.8333, 0.2336], ["Ga", 0.5, 0.0, 0.2336], ["Ga", 0.6667, 0.3333, 0.2336], ["Ga", 0.8333, 0.6667, 0.2336], ["Ga", 0.8333, 0.1667, 0.2336], ["N", 0.1667, 0.6667, 0.248], ["N", 0.3333, 1.0, 0.248], ["N", 0.1667, 0.1667, 0.248], ["N", 0.3333, 0.5, 0.248], ["N", 0.5, 0.8333, 0.248], ["N", 0.5, 0.3333, 0.248], ["N", 0.6667, 0.6667, 0.248], ["N", 0.8333, 1.0, 0.248], ["N", 0.6667, 0.1667, 0.248], ["N", 0.8333, 0.5, 0.248], ["N", 0.0, 0.8333, 0.248], ["N", 1.0, 0.3333, 0.248], ["H", 0.3333, 1.0, 0.2709], ["H", 0.1667, 0.1667, 0.2709], ["H", 0.3333, 0.5, 0.2709], ["H", 0.5, 0.8333, 0.2709], ["H", 0.6667, 0.6667, 0.2709], ["H", 0.6667, 0.1667, 0.2709], ["H", 0.8333, 0.5, 0.2709], ["H", 0.0, 0.8333, 0.2709], ["H", 1.0, 0.3333, 0.2709], ["O", 0.7534, 0.4936, 0.8479], ["Sc", 0.01, 0.8247, 0.6985], ["O", 0.6922, 0.3217, 0.6731], ["Sc", 0.1487, 0.6961, 0.8783], ["O", 0.3166, 0.7723, 0.8481], ["O", 0.0062, 0.1324, 0.7326], ["O", 0.1501, 0.1355, 0.8427], ["O", 0.5906, 0.1903, 0.7328], ["O", 0.2653, 0.8103, 0.7944], ["O", 0.1726, 0.5336, 0.8983], ["O", 0.1621, 0.3258, 0.6713], ["O", 0.4687, 0.171, 0.9044], ["O", 0.533, 0.7087, 0.9038], ["O", 0.4042, 0.375, 0.8974], ["Sc", 0.6988, 0.8979, 0.8821], ["O", 0.8304, 0.1694, 0.9577], ["O", 0.5331, 0.062, 0.7908], ["Sc", 0.3347, 0.3463, 0.6949], ["O", 0.6594, 0.8077, 0.674], ["La", 0.122, 0.9032, 0.8153], ["O", 0.6356, 0.8189, 0.9582], ["O", 0.9948, 0.6907, 0.7842], ["O", 0.5874, 0.9052, 0.8458], ["O", 0.8316, 0.8111, 0.9024], ["O", 0.117, 0.233, 0.8957], ["Sc", 0.0005, 0.0341, 0.8766], ["Sc", 0.0471, 0.3377, 0.7532], ["O", 0.5309, 0.6793, 0.7276], ["O", 0.6445, 0.3579, 0.7919], ["Sc", 0.1608, 0.7353, 0.7565], ["O", 0.839, 0.1495, 0.6683], ["O", 0.6908, 0.5013, 0.7295], ["Sc", 0.6147, 0.5028, 0.8158], ["Sc", 0.4597, 0.8781, 0.8096], ["O", 0.0668, 0.5279, 0.8443], ["O", 0.2459, 0.4277, 0.7281], ["Sc", 0.2865, 0.3034, 0.8131], ["O", 0.679, 0.5134, 0.9088], ["O", 0.7791, 0.3312, 0.9049], ["Sc", 0.8413, 0.4836, 0.6985], ["O", 0.9947, 0.6481, 0.7237], ["O", 0.5039, 0.494, 0.6739], ["O", 0.4908, 0.0019, 0.9573], ["O", 0.6202, 0.6456, 0.8491], ["Sc", 0.3928, 0.5698, 0.7597], ["O", 0.8389, 0.7948, 0.7272], ["Sc", 0.4588, 0.9696, 0.8716], ["Sc", 0.2314, 0.6122, 0.8167], ["La", 0.8471, 0.3664, 0.8231], ["O", 0.1693, 0.5461, 0.7707], ["O", 0.8333, 0.6557, 0.6743], ["La", 0.3567, 0.0338, 0.7051], ["O", 0.9936, 0.5024, 0.9596], ["O", 0.5291, 0.0043, 0.6751], ["O", 0.4513, 0.7012, 0.7975], ["O", 0.3243, 0.6711, 0.9599], ["O", 0.5177, 0.5102, 0.9592], ["O", 0.1279, 0.2584, 0.7852], ["Sc", 0.6623, 0.6538, 0.6985], ["O", 0.1518, 0.9356, 0.7352], ["Sc", 0.9954, 0.1526, 0.6885], ["O", 0.9879, 0.9964, 0.9579], ["Sc", 0.6652, 0.6773, 0.9345], ["Sc", 0.9919, 0.1565, 0.9358], ["O", 0.9751, 0.6599, 0.9075], ["Sc", 0.8404, 0.6578, 0.7582], ["Sc", 0.8328, 0.9489, 0.7489], ["O", 0.6284, 0.2001, 0.8487], ["O", 0.6964, 0.007, 0.7262], ["O", 0.3294, 0.1841, 0.6717], ["O", 0.8507, 0.9341, 0.843], ["O", 0.0015, 0.9876, 0.6731], ["Sc", 0.5148, 0.8278, 0.7009], ["Sc", 0.6322, 0.337, 0.8783], ["O", 0.6601, 0.3292, 0.9576], ["Sc", 0.6791, 0.8039, 0.8165], ["Sc", 0.4877, 0.3442, 0.9359], ["Sc", 0.9382, 0.1104, 0.8091], ["O", 0.332, 0.7935, 0.7257], ["O", 0.1711, 0.8444, 0.6737], ["Sc", 0.7119, 0.1727, 0.6966], ["O", 0.3651, 0.6875, 0.6706], ["O", 0.986, 0.9787, 0.7813], ["Sc", 0.3169, 0.006, 0.9333], ["O", 0.9024, 0.3354, 0.7197], ["O", 0.7337, 0.9667, 0.7866], ["Sc", 0.301, 0.1799, 0.877], ["O", 0.2827, 0.4646, 0.8416], ["O", 0.3443, 0.0398, 0.8483], ["O", 0.1539, 0.0055, 0.9043], ["O", 0.7241, 0.6796, 0.7908], ["Sc", 0.6776, 0.1629, 0.9322], ["O", 0.4557, 0.3308, 0.8415], ["O", 0.0281, 0.7758, 0.8564], ["Sc", 0.8397, 0.6677, 0.8745], ["Sc", 0.8368, 0.498, 0.9338], ["Sc", 0.6867, 0.1175, 0.7627], ["Sc", 0.104, 0.3717, 0.8678], ["Sc", 0.4742, 0.8237, 0.9336], ["O", 0.991, 0.5107, 0.6688], ["Sc", 0.4803, 0.1761, 0.8173], ["O", 0.4464, 0.442, 0.7827], ["O", 0.8335, 0.6755, 0.9582], ["O", 0.8768, 0.2418, 0.7817], ["Sc", 0.0001, 0.8418, 0.9327], ["Sc", 0.4457, 0.5437, 0.8737], ["O", 0.5995, 0.9893, 0.9046], ["La", 0.1756, 0.5726, 0.6988], ["O", 0.307, 0.1456, 0.7909], ["O", 0.3522, 0.2382, 0.7304], ["O", 0.9471, 0.2362, 0.8421], ["O", 0.3464, 0.1765, 0.9588], ["Sc", 0.5418, 0.3326, 0.752], ["O", 0.3206, 0.8519, 0.9057], ["O", 0.1425, 0.3338, 0.9589], ["Sc", 0.1622, 0.5093, 0.9415], ["O", 0.8626, 0.0584, 0.9013], ["O", 0.1599, 0.8603, 0.9588], ["Sc", 0.167, 0.1141, 0.7567]]}, "definitions": "The barrier for holes is the channel's valence edge less the insulator's, and that for electrons is the insulator's conduction edge less the channel's. By our own rule, the glass's valence edge passes over one filled level for every 20 anions, which in oxides usually puts it 0.2 to 0.7 eV under the highest, and with nitrogen can put it further. Its conduction edge passes over up to as many empty levels that are spread over fewer than ten atoms.", "run_times": ["r²SCAN and HSE06 on the channel's crystal (4 atoms): 11 s on 16 vCPUs (Intel Xeon).", "melt, quench and vibrations of the glass with PET-MAD, 6 runs (105 atoms): 1,519 to 2,033 s each on 4 vCPUs (AMD EPYC).", "r²SCAN relaxation of the glass in the DFT code, 6 runs (105 atoms): 124 to 227 s each on 16 vCPUs (AMD EPYC).", "levels of the glass in the DFT code, once with HSE06 and twice with dielectric-dependent PBE0, 6 runs (105 atoms): 222 to 394 s each on 16 vCPUs (AMD EPYC).", "melt and quench of the insulator on the channel with PET-MAD, 10 runs (287 atoms): 1,074 to 1,671 s each on 16 vCPUs (AMD EPYC, Intel Xeon).", "r²SCAN relaxation of the stack in the DFT code, 10 runs (377 atoms): 368 to 923 s each on 16 vCPUs (Intel Xeon)."]}